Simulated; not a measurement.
{"formula": "LaTa(PO4)2(SO4)", "space_group": "Cc", "property": "Bader charges", "method": {"name": "r²SCAN, with Bader's analysis of the density", "program": "our DFT code", "known_error": "In our tests on over 100 crystals, our DFT code's and VASP's mean charges of an element differed by 0.01 e in the median, and by about 0.3 e at most, in perchlorates, where our DFT code's match a calculation with all the electrons."}, "notes": ["Sites are numbered by element in the order of the structure's list, and are given only where an element's atoms differ by 0.05 e or more.", "A Bader charge is not an oxidation state: in a salt it's usually smaller, and in an alloy it also counts how the atoms share the space.", "Our own script averages the atoms' charges, and gives any maximum of the density on a bond between two like atoms of a non-metal or metalloid to those atoms.", "The values leave out spin–orbit coupling.", "The remaining notes are on the crystal's structure and ground state.", "In a wide-gap oxide of Ti, V, Nb, Ta, Mo or W, the gap in r²SCAN is typically 0 to 15% below the measured edge of absorption, by our tests."], "caution": "The crystal's structure or ground state is in some doubt; see the notes after the results.", "structure": {"cell": {"a": 16.023, "b": 9.001, "c": 9.28, "beta": 126.73}, "sites": [["La", "4a", -0.0049, 0.2486, 0.0025], ["Ta", "4a", 0.2204, 0.26, 0.7788], ["P", "4a", 0.1443, 0.4772, 0.4327], ["P", "4a", 0.4701, 0.3444, 0.0876], ["S", "4a", 0.241, 0.0682, 0.1189], ["O", "4a", 0.0643, 0.438, 0.9315], ["O", "4a", 0.0685, 0.2405, 0.6295], ["O", "4a", 0.103, 0.3611, 0.2898], ["O", "4a", 0.1711, 0.1604, 0.1301], ["O", "4a", 0.2174, 0.4113, 0.9232], ["O", "4a", 0.2191, 0.3985, 0.6221], ["O", "4a", 0.218, 0.0929, 0.6235], ["O", "4a", 0.2239, 0.0906, 0.9427], ["O", "4a", 0.3489, 0.0962, 0.2677], ["O", "4a", 0.3718, 0.252, 0.9364], ["O", "4a", 0.4643, 0.5037, 0.5153], ["O", "4a", 0.4729, 0.3467, 0.2514]], "relaxed_in": "r²SCAN", "starting_structure": "a calculated one from the Materials Project"}, "values": {"mean_charges_e": {"La": 2.36, "Ta": 3.13, "P": 3.9, "S": 4.14, "O": -1.45}, "charges_of_unlike_sites_e": {"O1": -1.53, "O2": -1.43, "O3": -1.54, "O4": -1.42, "O5": -1.41, "O6": -1.39, "O7": -1.39, "O8": -1.4, "O9": -1.43, "O10": -1.42, "O11": -1.54, "O12": -1.53}, "mean_basin_volumes_Å3": {"La": 20.2, "Ta": 9.2, "P": 2.8, "S": 3.4, "O": 16.8}}, "ground_state": {"method": "r²SCAN", "program": "our DFT code", "energy_above_hull_meV_per_atom": 65, "magnetic_order": "none"}, "notes_on_the_results": {"notes": ["The basins leave out 10% of the cell, where the density is under 0.001 electrons per bohr³.", "The remaining notes are on the crystal's structure and ground state.", "The crystal's relaxation moved far from the starting structure."]}, "run_times": {"this_property": ["Our DFT code, r²SCAN single point with Bader charges (34 atoms, 4×4×4 k-mesh): 40 s on 16 vCPUs (AMD EPYC)."]}}